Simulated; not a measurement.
{"formula": "Tl2Sc2UTe6", "space_group": "C2/m", "property": "refractive index and optical absorption", "method": {"name": "r²SCAN+rVV10 by independent particles, moved to HSE06's gap, without excitons, local fields, phonons or spin–orbit coupling", "program": "dft", "known_error": "We have no test on magnets, and in our tests on 54 other crystals with direct gaps over 1.2 eV, it missed the refractive index measured below the gap by 3% on average."}, "notes": ["Spin–orbit coupling, which is left out, splits a partly filled f shell, and may change the gap and this spectrum markedly.", "The onsets share the error of HSE06's gap. We have no test on such magnets, and in our tests on four magnetic dioxides of actinides HSE06 missed the measured gap by 0.3 eV on average.", "The remaining notes are on the crystal's structure and ground state.", "A partly filled 5f shell has several states in r²SCAN, and a calculation can end in one that is up to 0.1 eV per atom above the lowest, with another gap and another ranking of the magnetic orders.", "The ground state's moments on uranium are the spins alone, without the orbital moments that spin–orbit coupling brings. The real moments on uranium, and their order, may be quite different, or they may vanish.", "With moments on an open 5f shell, the gap in r²SCAN+rVV10 was typically one to two thirds of HSE06's in our tests, both without spin–orbit coupling, which may narrow them.", "With spin–orbit coupling a gap in r²SCAN+rVV10 is usually too narrow, so it needn't be nearer the real one than the gap without.", "r²SCAN+rVV10 can choose the wrong magnetic order, or give one to a crystal that really has none."], "caution": "The crystal's structure or ground state is in some doubt; see the notes after the results.", "structure": {"cell": {"a": 7.332, "b": 12.832, "c": 8.432, "beta": 106.8}, "sites": [["Tl", "4g", 0, 0.1609, 0], ["Sc", "4h", 0, 0.3308, 0.5], ["U", "2c", 0, 0, 0.5], ["Te", "4i", 0.2795, 0, 0.2914], ["Te", "8j", 0.242, 0.1714, 0.7104]], "relaxed_in": "r²SCAN+rVV10", "starting_structure": "a calculated one from the Alexandria database"}, "values": {"refractive_index_at_long_wavelengths": 3.05, "electronic_permittivity": 9.31, "refractive_index_at_589_nm": 3.57, "refractive_index_at_589_nm_by_polarisation": {"nearly perpendicular to the ab plane": 3.4, "at 45° from a": 3.56, "at 44° from b": 3.75}, "birefringence_at_long_wavelengths": 0.137, "birefringence_at_589_nm": 0.355, "abbe_number": null, "onset_of_direct_absorption_at_1_per_μm_eV": 1.4, "onset_above_band_gap_eV": 0.18, "onset_of_direct_absorption_at_10_per_μm_eV": 2.03, "direct_absorption_at_589_nm_per_μm": 10, "efficiency_of_an_ideal_solar_cell_0.5_μm_thick_by_direct_absorption_percent": 27.8}, "ground_state": {"method": "r²SCAN+rVV10", "program": "dft", "energy_above_hull_meV_per_atom": 36, "magnetic_order": "antiferromagnetic"}, "notes_on_the_results": {"notes": ["Every transition is moved up by 0.58 eV, which makes the least direct gap 1.30 eV, as in HSE06. The band gap in HSE06 is 1.22 eV, and without phonons nothing is absorbed between the two.", "The transition across r²SCAN+rVV10's least direct gap is forbidden or nearly so: its Kane energy 2|p|²/m is under 0.01 eV. The first transition at that point whose mean Kane energy is 1 eV or more lies 1.44 eV higher.", "Some polarisation reaches 1 per μm at 1.34 eV, and at 1.52 eV all of them do, a spread of 0.18 eV. The first polarisation lies at 45° from a and the last at 16° from c, 90° apart.", "Up to 8 eV, the mean ε₂, smoothed by 0.1 eV, has peaks of 11 at 3.1 eV and 13 at 4.8 eV.", "Light of 589 nm lies above the direct gap, so the index there is the real part of a complex one, which we haven't tested and which can change fast with the wavelength. The mean index doesn't rise from 656 nm to 486, where it is 3.61 and 3.59, so it has no Abbe number.", "Sunlight (AM1.5G) offers 39.2 mA/cm² above the band gap of 1.22 eV, of which a film 500 nm thick on a mirror, with no reflection at its front, absorbs 32.9 by direct transitions. With only the radiative loss of a perfect absorber with that gap, a film's efficiency would be 27.8%.", "In a magnet one shift for all transitions is crude, and those within an ion's own shell, which colour many such crystals, are missing. Its magnetic order, with its orbitals, has less symmetry than the given structure, and so adds to any difference between polarisations. Domains, or warmth, would average that part out. With Tl and uranium, spin–orbit coupling could lower the edge by anything from almost nothing to about 1.2 eV, and no value from this spectrum is corrected for that. If p, d or f levels of Tl, uranium and Te form a band edge, spin–orbit coupling mixes them, which can brighten a weak or forbidden transition, though not one that parity forbids, and can shrink the spread between polarisations. r²SCAN+rVV10 misplaces the f levels of uranium, so the transitions from or to them are unreliable.", "The remaining notes are on the crystal's structure and ground state.", "In its magnetic order, a distortion strains the crystal by up to 0.4%, which is averaged out in the structure that is given.", "The ground state's band edges weren't searched for again with spin–orbit coupling, so its gap with that may be too wide."]}, "run_times": {"this_property": ["HSE06 single point with band energies, with its SCF unconverged, 2 runs (22 atoms, 12 k-points, bands at 8 k-points, spin-polarised): 4.1 to 6.9 min each on 32 vCPUs (Intel Xeon).", "HSE06 single point with band energies, 2 runs (22 atoms, 12 k-points, bands at 8 k-points, spin-polarised): 75 min to 1.7 h each on 32 vCPUs (Intel Xeon).", "PBEsol+U single point, 2 runs (22 atoms, 4 k-points, spin-polarised): 34 s to 9.7 min each on 4 vCPUs (Intel Xeon).", "PBEsol+U search for the lowest filling of the orbitals (22 atoms, 4 k-points, spin-polarised, light settings): 16 min on 4 vCPUs (Intel Xeon).", "r²SCAN+rVV10 single point with independent-particle optics, with its SCF unconverged (22 atoms, 48 k-points, 174 empty bands, spin-polarised): 7.3 min on 16 vCPUs (Intel Xeon).", "r²SCAN+rVV10 single point with independent-particle optics (22 atoms, 48 k-points, 174 empty bands, k·p interpolation between the k-points, spin-polarised): 58 min on 32 vCPUs (Intel Xeon).", "r²SCAN+rVV10 single point with independent-particle optics (22 atoms, 48 k-points, 1 k-point for the optics, 81 empty bands, spin-polarised): 33 min on 16 vCPUs (Intel Xeon).", "Together these used 145 vCPU-hours."]}}